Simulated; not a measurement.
{"formula": "Al2SbAs", "space_group": "P-4m2", "property": "lattice thermal conductivity", "of": {"temperature_K": 300}, "method": {"name": "the phonons' Boltzmann equation with three-phonon, four-phonon and isotope scattering, and wave-like tunnelling between branches, on forces from r²SCAN+rVV10", "program": "The DFT code, phono3py 4.13 and FourPhonon 1.3, with our own scripts for the force constants", "known_error": "In our test of r²SCAN near 300 K on 44 crystals that are bonded in three dimensions, it lay typically 13% above single crystals' measured values and 50% above polycrystals', and one in ten was off by a factor of 2."}, "notes": ["The conductivity is the ordered model's. Scattering by disorder is left out, so the disordered alloy's may be several times lower, above all where it mixes unlike masses.", "The conductivity is a mean over directions, for the perfect lattice as it is at 0 K, whether or not that survives to this temperature.", "The force constants were fitted to the forces in 128 randomly displaced supercells, with Born charges found by perturbation theory with r²SCAN.", "The strongest bonds set the cubic forces' share, which says little of a loosely held atom.", "The carriers' medians are weighted by the heat that each mode carries, and that of the free path needn't be the product of the other two. These medians follow whichever modes still carry the heat, so more scattering can raise them.", "Branches are counted from the lowest at each wavevector.", "The phonons' mesh has 3,757 wavevectors, and a listed mode's share of the heat is that of all its equivalent wavevectors together. The modes nearest Γ also stand for the longer waves that the mesh misses, so their shares, and those of the lowest frequencies, depend on the mesh. The four-phonon rates are sampled at random, so the lifetime and share of a mode that is scattered mostly that way can be far off.", "The grains' walls are taken to scatter every phonon.", "Wavevectors q are in the reciprocal axes of the conventional cell.", "The values leave out spin–orbit coupling.", "The remaining notes are on the crystal's structure and ground state.", "Without spin–orbit coupling, a narrow gap in r²SCAN+rVV10 of a compound of Sb, Te, Hg or Tl can be too wide as well as too narrow.", "With spin–orbit coupling a gap in r²SCAN+rVV10 is usually too narrow, so it needn't be nearer the real one than the gap without."], "values": {"conductivity_W_per_m_K": 51, "conductivity_by_axis_W_per_m_K": {"a": 54, "b": 54, "c": 44}, "isotopically_pure_conductivity_W_per_m_K": 52, "conductivity_in_100_nm_grains_W_per_m_K": 16, "lattice_thermal_diffusivity_mm2_per_s": 35, "isochoric_heat_capacity_MJ_per_m3_K": 1.44, "heat_carriers": {"median_free_path_nm": 270, "median_speed_km_per_s": 2.6, "median_lifetime_ps": 110, "percent_of_heat_capacity_that_carries_half_the_heat": 2.4}, "frequency_below_which_heat_is_carried_cm-1": {"50%": 60, "90%": 112}, "percent_of_heat_by_frequency_cm-1": {"0 to 20": 5, "20 to 40": 19, "40 to 60": 27, "60 to 80": 19, "80 to 100": 14, "100 to 120": 9, "120 to 140": 3, "over 140": 3}, "percent_of_heat_by_branch": {"1": 27, "2": 29, "3": 23, "4": 11, "5": 8, "6": 1, "7 to 12": 2}, "modes_that_carry_the_most_heat": [{"branch": 3, "at": "q = (1/17, 0, 1/13)", "equivalent_wavevectors": 8, "frequency_cm-1": 36, "speed_km_per_s": 5.6, "lifetime_ps": 250, "percent_of_heat": 2.0}, {"branch": 3, "at": "q = (1/17, 0, 0)", "equivalent_wavevectors": 4, "frequency_cm-1": 26, "speed_km_per_s": 5.4, "lifetime_ps": 410, "percent_of_heat": 1.9}, {"branch": 3, "at": "q = (1/17, 1/17, 1/13)", "equivalent_wavevectors": 8, "frequency_cm-1": 42, "speed_km_per_s": 5.0, "lifetime_ps": 250, "percent_of_heat": 1.5}, {"branch": 2, "at": "q = (1/17, 0, 1/13)", "equivalent_wavevectors": 8, "frequency_cm-1": 18, "speed_km_per_s": 2.9, "lifetime_ps": 600, "percent_of_heat": 1.3}, {"branch": 2, "at": "q = (1/17, 0, 0)", "equivalent_wavevectors": 4, "frequency_cm-1": 17, "speed_km_per_s": 3.5, "lifetime_ps": 640, "percent_of_heat": 1.2}, {"branch": 3, "at": "q = (2/17, 1/17, 1/13)", "equivalent_wavevectors": 16, "frequency_cm-1": 60, "speed_km_per_s": 4.9, "lifetime_ps": 120, "percent_of_heat": 1.2}, {"branch": 1, "at": "q = (1/17, 0, 1/13)", "equivalent_wavevectors": 8, "frequency_cm-1": 17, "speed_km_per_s": 2.6, "lifetime_ps": 620, "percent_of_heat": 1.1}, {"branch": 1, "at": "q = (2/17, 1/17, 1/13)", "equivalent_wavevectors": 16, "frequency_cm-1": 32, "speed_km_per_s": 3.1, "lifetime_ps": 280, "percent_of_heat": 1.1}], "heat_capacity_weighted_anharmonic_linewidth_percent_of_frequency": 0.25, "cubic_forces_at_classical_thermal_displacements_percent_of_harmonic": 17, "four_phonon_percent_of_heat_carrying_phonons_scattering": 17, "tunnelling_percent_of_conductivity": 0}, "structure": {"cell": {"a": 4.177, "c": 5.92}, "sites": [["Al", "2g", 0, 0.5, 0.2692], ["Sb", "1a", 0, 0, 0], ["As", "1c", 0.5, 0.5, 0.5]], "relaxed_in": "r²SCAN+rVV10", "starting_structure": "an ordered model of a disordered alloy, made by putting other elements into a structure from the Materials Project or the Crystallography Open Database and relaxing it with the learned potential PET-OMat"}, "ground_state": {"method": "r²SCAN+rVV10", "program": "dft", "energy_above_hull_meV_per_atom": 37, "magnetic_order": "none"}, "notes_on_the_results": {"notes": ["The conductivity would be 25% higher without four-phonon scattering, and unchanged in the relaxation-time approximation.", "Our own correction for the longest sound waves, which phono3py's mesh samples poorly, gives 6% of the conductivity.", "A separate calculation of its harmonic spectrum, by frozen waves, found no imaginary mode at its own wavevectors."]}, "run_times": {"this_property": ["Drawing of randomly displaced supercells: 1 s on 4 vCPUs (AMD EPYC).", "r²SCAN+rVV10 single point, 40 runs: from 6 s (32 atoms, 2×2×2 k-mesh) to 18 s (32 atoms, 3×3×3 k-mesh) on 16 vCPUs (AMD EPYC), summing to 5.9 min.", "r²SCAN+rVV10 single point, 92 runs: from 6 s (16 atoms, 12 k-points) to 18 s (28 atoms, 9 k-points) on 4 vCPUs, summing to 20 min.", "r²SCAN DFPT permittivity and Born charges with their ground state (4 atoms, 216 k-points, 1,000-point k-mesh for the density and further k-points of its own for the field's response): 42 s on 4 vCPUs (AMD EPYC).", "phono3py and FourPhonon, phonon Boltzmann transport with three-phonon scattering and randomly sampled four-phonon processes, after a fit of force constants to given forces (4 atoms, 3,757 three-phonon q-points): 2.2 min on 16 vCPUs (Intel Xeon).", "Together these used 3.5 vCPU-hours."]}}